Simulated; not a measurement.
{"formula": "Co3Sn2S2", "space_group": "R-3m", "property": "relaxed structure and ground state", "method": {"name": "HSEsol", "program": "dft", "in_general": "The crystal is relaxed with density functional theory in a plane-wave PAW code, using HSEsol, a hybrid of PBEsol with a quarter of exact exchange at short range, with spin. DFT starts from a learned potential's guess (PET-MAD or PET-OMat) where that lies near the starting structure, and from the starting structure too where the guess goes far. A few collinear magnetic orders are tried wherever a moment survives, and the relaxation keeps the starting symmetry unless such an order lowers it. All this is at 0 K, for perfectly ordered crystals, without zero-point energy, spin–orbit coupling, a Hubbard U or long-range dispersion forces. Here r²SCAN relaxes each crystal first and searches its magnetic orders. HSEsol then relaxes it again on a coarser k-mesh, and its energy is corrected to the usual mesh by the change that r²SCAN shows between the two. In HSE06, where we tested it, that leaves an error of about 2 meV per atom in an insulator, and up to 20 in a metal. Where both functionals give a crystal no moments and a gap of over 0.15 eV, and r²SCAN shows that the coarser mesh displaces its structure, that is corrected in the same way.", "caveats": ["The hcp Co that was compared keeps the crystal's symmetry. In our tests in HSE06, a state of its d orbitals with lower symmetry lay up to 0.11 eV per atom below that, though still above fcc Co.", "HSEsol keeps HSE06's screening length, which HSE06's authors chose partly by its agreement with 13 solids' measured band gaps."]}, "notes": ["HSEsol began from r²SCAN's result, and ran on a coarser k-mesh. Its energy is corrected to the usual mesh by the change that r²SCAN shows between the two, which in a metal leaves it uncertain by 5 to 20 meV per atom.", "The hcp Co that was compared keeps the crystal's symmetry. In our tests in HSE06, a state of its d orbitals with lower symmetry lay up to 0.11 eV per atom below that, though still above fcc Co."], "values": {"volume_Å3_per_atom": 15.56, "density_g_per_cm3": 7.29, "formation_energy_eV_per_atom": -0.344, "band_gap_eV": 0.0, "magnetic_order": "ferromagnetic", "net_spin_moment_μB_per_formula_unit": 3.0, "largest_atomic_spin_moment_μB": 1.22}, "structure": {"cell": {"a": 5.36, "c": 13.132}, "sites": [["Co", "9d", 0.5, 0, 0.5], ["Sn", "3a", 0, 0, 0], ["Sn", "3b", 0, 0, 0.5], ["S", "6c", 0, 0, 0.2844]], "relaxed_in": "HSEsol", "starting_structure": "a measured one from the Crystallography Open Database", "before_relaxation": {"space_group": "R-3m", "cell": {"a": 5.357, "c": 13.127}, "sites": [["Co", "9d", 0.5, 0, 0.5], ["Sn", "3a", 0, 0, 0], ["Sn", "3b", 0, 0, 0.5], ["S", "6c", 0, 0, 0.283]]}}, "measured": ["Measured at an unlisted temperature: a = 5.357 Å and c = 13.127 Å (Solid State Sciences 11, 513, 2009; COD 1528948). The relaxed volume is 0.1% larger. In the measured cell, the relaxed fractional coordinates put every atom within 0.02 Å of its measured place."], "notes_on_the_results": {"notes": ["Relaxed Co₃Sn₂S₂: space group R-3m, 7 atoms in the primitive cell, 15.56 Å³ per atom, 7.29 g/cm³", "Neighbours: Co has 2 S at 2.19 Å (180° apart), 4 Co at 2.68 Å and 4 Sn at 2.68 Å. Sn1 has 6 Co at 2.68 Å and 6 S at 3.16 Å [2 more S at 3.74 Å]. Sn2 has 6 Co at 2.68 Å and 2 S at 2.83 Å. S has 3 Co at 2.19 Å and 4 Sn (1 at 2.83 and 3 at 3.16 Å). The shortest Sn–Sn distance is 3.79 Å.", "Formation energy: −0.344 eV per atom, from ferromagnetic fcc Co (space group Fm-3m; HSEsol puts this form 172 meV per atom lower than hcp Co), grey Sn (space group Fd-3m) and orthorhombic S₈ (space group Fddd).", "Magnetism: undecided, since HSEsol can't rank its best parallel and opposed orders. The results here are for the one that is ferromagnetic, with a net moment of 3.00 μB per formula unit (μ₀M = 0.321 T). The moments within atomic spheres, whose radii are about 0.4 of each atom's shortest bond and so grow with it, are Co 1.22, Sn2 −0.14, S −0.07 μB. r²SCAN searched the magnetic orders from nine collinear starts, and its best with opposed spins was then relaxed in HSEsol too. In HSEsol that lies 44 meV per Co above parallel spins, give or take 47 on these k-meshes, which is too little to rank them. In r²SCAN itself, the best order with opposed spins lies 3.6 meV per Co above parallel spins.", "The d or f electrons can settle in several states. Started from orbitals that a U had ordered, they end 38 meV per atom lower than from the usual start, before HSEsol moves any atom, and that state is given. The U itself isn't in the result.", "r²SCAN had relaxed the crystal to 15.43 Å³ per atom.", "Band gap (HSEsol): none, so it is a metal."]}, "run_times": {"this_calculation": ["r²SCAN single point, 15 runs: from 5 s (7 atoms, 7×7×7 k-mesh, light settings) to 45 s (14 atoms, 200 k-points, spin-polarised, light settings) on 4 vCPUs, summing to 4.5 min.", "r²SCAN single point, 5 runs (14 atoms, spin-polarised): from 14 s (512 k-points) to 19 s (500 k-points) on 16 vCPUs, summing to 87 s.", "r²SCAN relaxation, 2 runs (spin-polarised): 9 s (7 atoms, 7×7×7 k-mesh, 6 steps) and 32 s (14 atoms, 200 k-points, 5 steps) on 16 vCPUs (AMD EPYC).", "r²SCAN relaxation (14 atoms, 196 k-points, spin-polarised, 6 steps): 4 s on one H100 GPU.", "r²SCAN single point, 2 runs (spin-polarised, light settings): 33 s (14 atoms, 200 k-points) and 2.0 min (7 atoms, 7×7×7 k-mesh) on 4 vCPUs.", "HSEsol single point, 5 runs (spin-polarised): from 50 s (7 atoms, 128 k-points) to 14 min (14 atoms, 64 k-points) on 16 vCPUs, summing to 21 min.", "PBEsol+U single point, 9 runs (spin-polarised): from 4 s (7 atoms, 3×3×3 k-mesh) to 17 s (14 atoms, 16 k-points) on 4 vCPUs, summing to 78 s.", "PBEsol+U search for the lowest filling of the orbitals, 3 runs (spin-polarised, light settings): from 25 s (7 atoms, 3×3×3 k-mesh) to 3.0 min (14 atoms, 16 k-points) on 4 vCPUs (Intel Xeon), summing to 4.3 min.", "PBEsol+U single point (7 atoms, 3×3×3 k-mesh, spin-polarised): 16 s on 4 vCPUs (Intel Xeon Platinum 8375C).", "HSEsol single point, with its SCF unconverged, 2 runs (7 atoms, 128 k-points, spin-polarised): 18 to 65 s each on 16 vCPUs.", "HSEsol relaxation, 2 runs (spin-polarised): 9.7 min (7 atoms, 128 k-points, 5 steps) and 27 min (14 atoms, 64 k-points, 7 steps) on 16 vCPUs (Intel Xeon).", "Together these used 17 vCPU-hours and 4 s of an H100."]}}